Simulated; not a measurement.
{"formula": "La3ZnAlS7", "space_group": "P6_3", "property": "spin–orbit splittings at the band edges", "method": {"name": "r²SCAN with spin–orbit coupling", "program": "dft", "known_error": "In our tests on 11 semiconductors with no atom heavier than tellurium, r²SCAN's split-off energies were typically 5% under the measured ones (in Carrier and Wei, arXiv:cond-mat/0403409), while its gaps are usually too narrow, and its spin splittings have had only one test against measurement (Sakano et al., arXiv:1205.3005)."}, "notes": ["The bands, and so the gap, were made self-consistent with spin–orbit coupling, with no atom moved.", "Coordinates of k are in the reciprocal axes of the conventional cell.", "The remaining notes are on the crystal's structure and ground state.", "The gap in r²SCAN is typically 20 to 30% too narrow, by our tests."], "caution": "The crystal's structure or ground state is in some doubt; see the notes after the results.", "structure": {"cell": {"a": 10.277, "c": 6.118}, "sites": [["La", "6c", 0.1377, 0.3752, 0], ["Zn", "2a", 0, 0, 0.0635], ["Al", "2b", "1/3", "2/3", 0.4189], ["S", "2b", "1/3", "2/3", 0.7827], ["S", "6c", 0.0927, 0.2486, 0.5334], ["S", "6c", 0.1037, 0.5831, 0.2723]], "relaxed_in": "r²SCAN", "starting_structure": "a calculated one from the Materials Project"}, "values": {"r²SCAN_gap_without_the_coupling_eV": 2.72, "r²SCAN_gap_with_the_coupling_eV": 2.67, "valence_top_at": "near k = (0, 0, 0.04)", "conduction_bottom_at": "K", "valence_spin_splitting_meV": 28, "valence_spin_splitting_coefficient_α_eV_Å": 0.33, "conduction_spin_splitting_meV": 0}, "ground_state": {"method": "r²SCAN", "program": "dft", "energy_above_hull_meV_per_atom": 7, "magnetic_order": "none"}, "notes_on_the_results": {"notes": ["Without the coupling, neither edge is a threefold level that lies clear of the other bands, so no split-off energy is given.", "Spins at the valence edge: the band's two branches lie 28 meV apart. The edge lies 0.043 Å⁻¹ from Γ, where time reversal makes them meet, and 9.0 meV higher than the band there. Near Γ they part by 2αk, with a linear coefficient α of 0.33 eV Å along [0 0 1] and next to nothing across it. The spins keep mostly to one axis, along [0 0 1]. Their component along it makes up 100% of their squared length, with each direction of k weighted by its splitting squared. By the same measure, Rashba's pattern makes up 0%.", "Spins at the conduction edge: the band's two branches lie within 1 meV of each other. The edge is a valley away from the k-points at which time reversal makes them meet, so it has no linear coefficient.", "The remaining notes are on the crystal's structure and ground state.", "The crystal's relaxation moved far from the starting structure."]}, "run_times": {"this_property": ["r²SCAN+SOC single point with band energies (24 atoms, 36 k-points, with a search for the band edges over many further k-points): 1.8 min on 16 vCPUs (AMD EPYC)."]}}